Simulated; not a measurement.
{"formula": "ZnAlAsS", "space_group": "R3m", "property": "core-level shift in X-ray photoemission", "of": {"line": "As 3d", "reference": "arsenic, in space group 166"}, "method": {"name": "r²SCAN without spin–orbit coupling, with a core electron taken out of one atom in a supercell of 64 atoms, and the valence electrons relaxed (ΔSCF). Our own script subtracts the reference crystal's result", "program": "VASP 6.6.1, with our DFT code and pydefect 0.10.1 for a charged supercell's images", "known_error": "In our tests on 31 lines of mostly covalent crystals with a gap and no oxygen or halogen, it missed the measured shifts by 0.3 eV on average, usually too high, and by about 0.9 in diamond, AlN and ZnS, while in ionic oxides most shifts were about 1 eV too high."}, "notes": ["The hole leaves the supercell charged. The screening part includes a correction of +0.27 eV for its periodic images, with the electrons' permittivity of 6.7 to 6.8 that our DFT code gives in r²SCAN.", "Counted from the valence band's top, as the known error's measurements of such crystals are too, a shift tells as much of that top as of the atom's charge. Counted from the Fermi level, as most spectra are, the line would lie higher by up to that top's real distance from the conduction band. The top is r²SCAN's, whose error differs between kinds of state, so a small shift between two crystals with unlike tops may be the functional's.", "A positive shift is a higher binding energy than the reference's. The initial-state part is from the level's depth in the ground state, and the screening part is positive where the hole is screened less well than in the reference. Satellites, vibrations and surfaces are left out.", "The level's depth is from the crystal's own cell, and the screening part from two runs of the supercell with the same settings, with the hole and without. There the hole's atom is a species of its own, and the others may have softer PAW files.", "The reference was calculated at its measured structure.", "The remaining notes are on the crystal's structure and ground state.", "The gap in r²SCAN is typically 20 to 30% too narrow, by our tests."], "caution": "Some of these results are doubtful; see the notes after them.", "values": {"binding_energy_from_the_valence_band_top_eV": 39.79, "binding_energy_shift_eV": -1.91, "initial_state_part_eV": -2.61, "screening_part_eV": 0.7, "counted_from": "the valence band's top", "reference_counted_from": "the Fermi level"}, "structure": {"cell": {"a": 3.932, "c": 19.068}, "sites": [["Zn", "3a", 0, 0, 0], ["Al", "3a", 0, 0, 0.4972], ["As", "3a", 0, 0, 0.8733], ["S", "3a", 0, 0, 0.3762]], "relaxed_in": "r²SCAN", "starting_structure": "a calculated one from the Alexandria database"}, "ground_state": {"method": "r²SCAN", "program": "our DFT code", "energy_above_hull_meV_per_atom": 3, "magnetic_order": "none"}, "notes_on_the_results": {"notes": ["In the supercell of the reference, arsenic, the hole raises the Fermi level by 0.2 eV, so these energies may all be too low by up to that much."]}, "run_times": {"this_property": ["Our DFT code, r²SCAN DFPT permittivity and Born charges with their ground state (4 atoms, 242 k-points, 1,024-point k-mesh for the density and further k-points of its own for the field's response): 52 s on 4 vCPUs (AMD EPYC).", "pydefect, image-charge correction: 2 s on 4 vCPUs (Intel Xeon).", "Its runs, timed or not, include those on its reference."]}}